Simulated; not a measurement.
{"material": "amorphous SiO₂/largely crystalline HfO₂ with an oxide layer of 75% Ho and 25% Gd", "family": "dipole layers between amorphous silica and largely crystalline hafnia", "design": {"dopant": "Ho", "codopant": "Gd", "share": 25}, "added_cations_1e14_per_cm2": {"Gd": 1.81, "Ho": 5.44}, "method": "Learned potentials made this structure. NEP89 quenched the two films, and PET-MAD relaxed them, and then, with every mass set to 25 u, melted the middle of the stack at 5000 K, held it at 3200 K for 4.5 ps, cooled it to 1400 K in 9 ps and then to 100 K, and relaxed it. r²SCAN in VASP at 420 eV (PAW, Γ point, dipole correction) then relaxed it for up to 12 steps, towards 0.12 eV/Å. Atoms tagged 0 stayed where the potentials put them, and those tagged 2 moved as one body. A threshold shift is the vacuum step of a blank, which is the same stack with a layer of HfO₂, less this stack's. The learned potential is poor for open 4f shells, so it melted Y in place of Gd, and only the DFT relaxation tells the two apart. There Gd is trivalent, with its 4f electrons held in the core, so their levels are left out of the gap. The learned potential is poor for open 4f shells, so it melted Y in place of Ho, and only the DFT relaxation tells the two apart. There Ho is trivalent, with its 4f electrons held in the core, so their levels are left out of the gap. Our DFT code has no PAW file of Eu, Gd or Yb with 4f in the core, so VASP calculated these cells. The undoped ones are our DFT code's.", "check_against_measurements": "This method missed its check: for six elements, differences between mean shifts were 0.32 V off, where 0.25 was allowed and predicting no change gives 0.44. That supports a large change's direction, and not its size. The other quantities are unchecked. Measured with Gd alone, in other stacks: about −0.35 V from a cap of unknown dose, though +0.11 V without the gate's silicon overlayer (Caraveo-Frescas et al., Applied Physics Letters, 2012). No measured shift was compared for Ho.", "limits": "There is no silicon channel, gate metal or fixed charge, and the layer was put at the interface by hand. The potentials have no explicit long-range electrostatics. PET-MAD's energies favour large dipoles more than r²SCAN's do, so it probably exaggerates differences between layers. The slab's free faces can set its gap. The melt's height is fixed by an assumed volume for each oxide, which the added thickness mostly repeats.", "note": "This is one small glass. Its step scatters from glass to glass by 0.6 to 1.2 V, depending on the layer, so only the mean of many is a prediction. A state's shares are of its weight inside VASP's PAW spheres, and another division would give other shares.", "caution": "Some of these results are doubtful; see the notes after them.", "zero_of_the_shifts": "The blank only adds HfO₂ to HfO₂, which should shift nothing, yet its vacuum step lies 0.26 ± 0.05 V from that of the stack with no layer, for an unknown cause. So the zero of these shifts is unsure by about that much, and those from the blank were mostly more negative than the measured ones. This layer's mean shift is negative from the blank and positive from the stack with no layer, so the calculation doesn't show which way it moves a threshold.", "threshold_shift_of_all_cells_V": {"mean": -0.245, "standard_error": 0.076, "cells": 127, "mean_from_the_stack_with_no_layer": 0.015}, "r2SCAN": {"vacuum_step_hafnia_less_silica_eV": -2.782, "slab_gap_eV": 2.943, "highest_filled_state_shares": {"Si": 0.03, "O": 0.97, "Hf": 0.0, "Ho": 0.0, "Gd": 0.0}, "lowest_empty_state_shares": {"Si": 0.0, "O": 0.14, "Hf": 0.86, "Ho": 0.01, "Gd": 0.0}, "threshold_shift_V": 1.309, "largest_force_left_eV_per_angstrom": 0.255, "dopants": {"Gd": {"effective_coordination_number": 4.48, "oxygen_bond_angstrom": 2.219, "share_of_its_oxygens_on_Si": 0.6, "share_of_its_oxygens_on_Hf": 0.4}, "Ho": {"effective_coordination_number": 4.77, "oxygen_bond_angstrom": 2.215, "share_of_its_oxygens_on_Si": 0.3, "share_of_its_oxygens_on_Hf": 0.74}}, "Si_O_Si_bridges": 39, "oxygens_on_one_Si": 17, "O_O_bonds": 0}, "structure_from_the_learned_potentials": {"cell_angstrom": [10.5, 10.5, 29.0], "elements": "Si Si O O O O O Si O O Si O O O Si O O O Si O O Si Si O O O O Si O O O O Si O Si O Si O Si O O O O O Si O Si Si Si O O Si Si O O O O O O Si O O O O O Si O Si Si O Si O O O O Hf O Hf Hf Hf O O O O O O Hf Hf Hf O O O Hf Hf Hf O O O O O Hf O O O O Hf Hf O O Hf O Hf O O O Hf Hf O O O Hf Hf O O Hf O Hf Hf O Hf O Hf O O O O O O O O O O O O O O O O O Ho Ho Gd O O O O O Ho O Ho Gd Ho Ho O", "tags": "00011101010000001100100100011011000111101101111110000000010110110001011022212212211211211212211211212222111122221212121212111122212211111111222211111111111111111111", "positions_angstrom": [[7.484, 8.54, 6.095], [7.099, 0.85, 6.084], [1.597, 6.34, 5.753], [5.502, 9.375, 11.735], [3.305, 4.796, 12.607], [8.123, 9.586, 11.651], [4.735, 9.194, 8.762], [1.549, 9.764, 11.128], [6.748, 2.186, 5.217], [1.148, 0.662, 10.414], [2.865, 2.581, 6.22], [6.34, 3.605, 7.328], [8.898, 7.745, 6.142], [1.711, 3.65, 5.783], [1.023, 4.974, 6.394], [5.766, 0.5, 6.983], [3.761, 4.33, 9.353], [8.478, 2.828, 13.051], [5.43, 6.338, 5.859], [4.28, 2.982, 5.58], [9.06, 2.961, 16.657], [6.027, 9.98, 8.234], [9.657, 0.68, 7.914], [10.339, 2.651, 11.426], [5.428, 6.012, 7.474], [2.886, 7.628, 7.71], [1.308, 4.886, 7.996], [6.562, 5.879, 10.872], [2.267, 5.984, 10.478], [9.919, 5.189, 6.203], [6.695, 0.062, 9.59], [10.218, 0.731, 13.328], [6.574, 5.019, 8.111], [10.076, 2.051, 8.708], [5.82, 3.424, 5.787], [1.752, 3.203, 9.889], [6.742, 10.291, 11.189], [6.053, 3.247, 13.656], [3.484, 6.084, 11.666], [6.456, 7.503, 5.429], [4.11, 1.595, 10.226], [0.447, 2.895, 14.155], [7.07, 8.876, 7.643], [4.996, 6.294, 11.102], [7.458, 4.042, 13.333], [7.144, 5.103, 12.192], [9.974, 2.287, 12.963], [6.059, 1.613, 13.419], [8.105, 6.25, 15.221], [3.097, 2.569, 7.819], [2.08, 8.963, 5.624], [1.762, 10.338, 6.454], [2.645, 7.499, 6.105], [8.332, 1.097, 7.104], [2.472, 10.2, 7.898], [7.482, 9.965, 5.283], [10.321, 6.966, 8.153], [2.551, 8.921, 10.15], [4.007, 6.961, 5.416], [2.199, 4.819, 9.346], [6.614, 1.226, 11.967], [2.395, 1.121, 5.699], [9.461, 10.014, 8.958], [6.531, 4.761, 9.68], [0.201, 0.15, 6.783], [9.241, 6.435, 7.032], [7.943, 5.784, 7.723], [0.501, 2.092, 10.068], [3.154, 8.936, 8.632], [8.315, 4.812, 14.498], [3.503, 2.696, 9.365], [5.884, 4.93, 5.131], [5.522, 4.144, 21.853], [5.524, 7.644, 21.846], [8.05, 0.651, 22.047], [2.764, 5.604, 18.162], [8.047, 7.649, 22.044], [4.266, 0.644, 23.43], [5.289, 0.504, 19.588], [9.515, 4.146, 23.442], [2.796, 7.641, 22.037], [6.897, 7.361, 18.267], [1.622, 5.822, 20.157], [0.275, 0.657, 21.848], [8.89, 0.862, 18.811], [3.67, 6.048, 16.453], [4.267, 4.142, 23.435], [5.391, 4.201, 19.684], [0.292, 3.769, 16.023], [5.556, 2.396, 23.81], [4.743, 9.094, 18.707], [0.271, 4.144, 21.859], [9.516, 7.647, 23.431], [8.041, 5.656, 18.552], [7.866, 2.415, 18.1], [3.116, 2.39, 23.864], [8.985, 7.477, 14.614], [6.731, 5.782, 20.236], [0.307, 9.399, 23.793], [2.355, 3.306, 15.85], [1.684, 9.395, 22.326], [0.274, 7.643, 21.848], [2.8, 0.647, 22.039], [3.117, 9.392, 23.851], [1.426, 9.34, 20.207], [2.848, 2.153, 17.561], [0.24, 4.244, 19.797], [6.534, 6.445, 15.313], [8.366, 5.902, 23.863], [9.519, 0.648, 23.433], [5.526, 0.654, 21.851], [1.68, 2.394, 22.338], [4.488, 9.0, 14.952], [5.555, 9.395, 23.797], [6.33, 2.375, 20.054], [6.932, 5.897, 22.335], [5.48, 0.186, 15.745], [8.047, 4.148, 22.056], [1.064, 1.358, 17.265], [3.117, 5.897, 23.861], [5.581, 7.679, 19.776], [6.934, 9.399, 22.334], [1.225, 2.524, 20.146], [8.852, 6.064, 16.721], [0.549, 7.651, 19.612], [4.333, 6.146, 19.345], [4.264, 7.642, 23.425], [1.679, 5.892, 22.338], [8.368, 9.398, 23.862], [4.059, 9.21, 12.978], [0.306, 5.899, 23.809], [6.932, 2.398, 22.34], [3.526, 1.126, 19.186], [9.874, 8.631, 18.255], [0.864, 5.586, 15.379], [3.778, 3.778, 18.55], [1.091, 4.307, 17.938], [1.618, 7.257, 17.944], [6.769, 9.434, 20.201], [0.661, 9.306, 15.037], [8.368, 2.397, 23.869], [5.555, 5.896, 23.802], [0.308, 2.394, 23.812], [2.796, 4.143, 22.053], [4.655, 0.81, 13.756], [6.743, 9.262, 16.362], [6.285, 0.951, 17.801], [7.564, 7.053, 10.509], [8.886, 3.757, 19.258], [9.516, 9.189, 13.22], [7.862, 9.49, 18.168], [5.294, 7.594, 16.478], [0.284, 8.79, 11.458], [3.656, 0.922, 16.286], [2.301, 10.136, 12.571], [3.265, 7.378, 12.679], [6.925, 1.035, 14.697], [2.894, 5.039, 14.632], [6.62, 4.209, 18.086], [0.178, 7.591, 16.226], [9.293, 8.117, 9.759], [0.492, 0.628, 19.371], [1.563, 0.676, 14.776], [9.611, 6.154, 19.647]]}, "structure_after_r2SCAN": {"cell_angstrom": [10.5, 10.5, 29.0], "elements": "Si Si O O O O O Si O O Si O O O Si O O O Si O O Si Si O O O O Si O O O O Si O Si O Si O Si O O O O O Si O Si Si Si O O Si Si O O O O O O Si O O O O O Si O Si Si O Si O O O O Hf O Hf Hf Hf O O O O O O Hf Hf Hf O O O Hf Hf Hf O O O O O Hf O O O O Hf Hf O O Hf O Hf O O O Hf Hf O O O Hf Hf O O Hf O Hf Hf O Hf O Hf O O O O O O O O O O O O O O O O O Ho Ho Gd O O O O O Ho O Ho Gd Ho Ho O", "tags": "00011101010000001100100100011011000111101101111110000000010110110001011022212212211211211212211211212222111122221212121212111122212211111111222211111111111111111111", "positions_angstrom": [[7.484, 8.54, 6.095], [7.099, 0.85, 6.084], [1.597, 6.34, 5.753], [5.333, 9.328, 11.678], [3.115, 4.741, 12.546], [7.97, 9.441, 11.556], [4.735, 9.194, 8.762], [1.385, 9.723, 11.01], [6.748, 2.186, 5.217], [1.126, 0.641, 10.305], [2.865, 2.581, 6.22], [6.34, 3.605, 7.328], [8.898, 7.745, 6.142], [1.711, 3.65, 5.783], [1.023, 4.974, 6.394], [5.766, 0.5, 6.983], [3.732, 4.36, 9.339], [8.324, 2.879, 12.847], [5.43, 6.338, 5.859], [4.28, 2.982, 5.58], [8.404, 2.851, 16.356], [6.027, 9.98, 8.234], [9.657, 0.68, 7.914], [10.312, 2.605, 11.384], [5.428, 6.012, 7.474], [2.886, 7.628, 7.71], [1.308, 4.886, 7.996], [6.371, 5.926, 10.788], [2.127, 5.972, 10.459], [9.919, 5.189, 6.203], [6.637, 0.094, 9.602], [9.905, 0.716, 13.292], [6.574, 5.019, 8.111], [10.076, 2.051, 8.708], [5.82, 3.424, 5.787], [1.748, 3.195, 9.887], [6.605, 10.212, 11.181], [5.842, 3.262, 13.361], [3.32, 6.051, 11.648], [6.456, 7.503, 5.429], [4.149, 1.661, 10.251], [0.213, 2.972, 14.056], [7.07, 8.876, 7.643], [4.816, 6.277, 11.081], [7.249, 4.036, 13.122], [7.05, 5.242, 12.12], [9.791, 2.27, 12.856], [5.818, 1.622, 13.396], [7.623, 6.245, 14.973], [3.097, 2.569, 7.819], [2.08, 8.963, 5.624], [1.762, 10.338, 6.454], [2.645, 7.499, 6.105], [8.332, 1.097, 7.104], [2.472, 10.2, 7.898], [7.482, 9.965, 5.283], [10.321, 6.966, 8.153], [2.539, 8.925, 10.167], [4.007, 6.961, 5.416], [2.164, 4.808, 9.34], [6.603, 1.053, 12.126], [2.395, 1.121, 5.699], [9.43, 10.042, 8.972], [6.452, 4.738, 9.673], [0.201, 0.15, 6.783], [9.241, 6.435, 7.032], [7.943, 5.784, 7.723], [0.509, 2.09, 10.029], [3.154, 8.936, 8.632], [8.061, 4.762, 14.385], [3.507, 2.722, 9.362], [5.884, 4.93, 5.131], [4.704, 3.923, 21.513], [4.706, 7.423, 21.507], [7.232, 0.429, 21.708], [2.012, 5.293, 17.609], [7.229, 7.428, 21.704], [3.448, 0.423, 23.091], [4.574, 0.303, 19.322], [8.697, 3.925, 23.102], [1.978, 7.42, 21.698], [6.147, 7.18, 17.939], [0.815, 5.583, 19.886], [-0.543, 0.436, 21.509], [8.161, 0.7, 18.414], [3.011, 5.935, 16.02], [3.449, 3.921, 23.096], [4.636, 4.011, 19.362], [-0.564, 3.944, 15.731], [4.738, 2.175, 23.47], [4.018, 8.938, 18.369], [-0.547, 3.923, 21.52], [8.698, 7.426, 23.091], [7.277, 5.473, 18.251], [7.137, 2.25, 17.692], [2.298, 2.169, 23.525], [8.488, 7.493, 14.413], [5.937, 5.595, 19.908], [-0.511, 9.178, 23.454], [1.682, 3.601, 16.108], [0.866, 9.174, 21.986], [-0.545, 7.422, 21.509], [1.982, 0.426, 21.7], [2.299, 9.171, 23.512], [0.658, 9.114, 19.907], [2.129, 1.992, 17.409], [-0.581, 4.055, 19.482], [6.049, 6.356, 14.925], [7.548, 5.681, 23.524], [8.701, 0.427, 23.094], [4.708, 0.433, 21.511], [0.862, 2.173, 21.999], [3.82, 9.071, 14.787], [4.737, 9.174, 23.458], [5.561, 2.188, 19.773], [6.114, 5.676, 21.996], [4.889, 0.182, 15.6], [7.229, 3.926, 21.716], [0.494, 1.006, 16.955], [2.299, 5.676, 23.522], [4.763, 7.458, 19.405], [6.116, 9.178, 21.994], [0.413, 2.31, 19.723], [8.25, 5.986, 16.512], [-0.165, 7.393, 19.328], [3.587, 5.961, 18.829], [3.446, 7.42, 23.086], [0.861, 5.67, 21.998], [7.55, 9.176, 23.522], [3.769, 9.205, 12.78], [-0.512, 5.678, 23.47], [6.114, 2.177, 22.001], [2.817, 0.907, 18.926], [9.203, 8.512, 18.008], [0.222, 5.691, 15.08], [2.92, 3.591, 18.474], [0.028, 4.408, 17.628], [0.953, 7.019, 17.707], [6.004, 9.216, 19.889], [0.282, 9.124, 14.849], [7.55, 2.176, 23.53], [4.737, 5.674, 23.463], [-0.51, 2.173, 23.473], [1.978, 3.922, 21.713], [4.424, 0.756, 13.569], [6.128, 9.184, 16.073], [5.551, 0.786, 17.574], [7.26, 7.138, 10.324], [8.061, 3.578, 18.925], [9.348, 9.088, 13.046], [7.156, 9.293, 17.91], [4.652, 7.442, 16.073], [0.126, 8.742, 11.299], [3.058, 1.054, 15.977], [1.995, 10.104, 12.51], [3.041, 7.353, 12.62], [6.388, 1.302, 14.921], [2.126, 4.878, 14.358], [5.846, 4.011, 17.749], [-0.401, 7.557, 16.057], [9.081, 8.103, 9.621], [-0.274, 0.362, 19.003], [1.162, 0.459, 14.705], [8.797, 5.993, 19.38]]}, "notes_on_the_results": {"known_limit": "Where our DFT code holds a lanthanide's 4f shell in the core, it uses pslibrary's PAW files with an added f projector. That projector was set by agreement with VASP, so a repeat in VASP isn't wholly independent. "}, "run_times": ["melt and quench of 2 cells with the learned potential PET-MAD, 64 runs (164 atoms): 2,476 to 5,236 s each on 4 vCPUs (AMD EPYC, Intel Xeon).", "r²SCAN relaxation in VASP, 128 runs (164 atoms): 1,748 to 6,874 s each on 16 vCPUs (AMD EPYC, Intel Xeon).", "HSE06 single point in VASP, 4 runs (164 atoms): 1,313 to 2,103 s each on 16 vCPUs (AMD EPYC, Intel Xeon)."]}